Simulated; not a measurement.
{"formula": "ScInSn2", "space_group": "P4/mmm", "property": "relaxed structure and formation energy", "method": {"name": "r²SCAN", "program": "dft", "known_error": "On alloys and other crystals with few anions or none in our tests, it missed measured formation enthalpies by 0.05 eV per atom and volumes by 1.5% on average. Its competing phases and elements may have used any of our builds. Put on one zero, their energies agreed within 0.13 meV per atom in nine of ten, but about one magnetic run in fifty ended in another state."}, "notes": ["A learned potential took the relaxation's first steps, and DFT finished it. No distortion of lower symmetry was looked for, except any that an order of spins or orbitals brings, so the crystal may be unstable against one.", "The values with spin–orbit coupling rest on a further run, with no atom moved. All the others leave it out.", "The hull is built from a list of measured and predicted phases of these elements, in the same method. Most of those were relaxed by a learned potential and then loosely by DFT, which in a few left the potential's cell as it was.", "In our tests the cohesive energies of 22 transition metals missed by 0.4 eV per atom on average, and a compound carries its elements' errors in proportion.", "The states at the Fermi level are averaged over about 0.1 eV.", "The formation energy is relative to hcp Sc (ferromagnetic in r²SCAN, unlike the real metal; the moments lower that metal by about 40 meV per Sc atom), tetragonal In and grey Sn.", "Our list of phases has no other structure of this formula, so none was compared.", "r²SCAN puts grey tin, the reference for Sn, about 0.1 eV per atom too far below white tin, the metal (against the real difference in Mehl et al., arXiv:2010.07168). So a metal's formation energy can be about 0.1 eV too high for each Sn atom, as our fit to measured intermetallics also finds, with a wide scatter. That changes its energy above the hull only where elemental Sn is a competing phase."], "values": {"formation_energy_eV_per_atom": -0.258, "energy_above_hull_meV_per_atom": 110, "cohesive_energy_eV_per_atom": 3.5, "band_gap_eV": 0.0, "states_at_fermi_level_per_eV_per_atom": 0.53, "unenhanced_sommerfeld_coefficient_mJ_per_K2_per_mol_of_atoms": 1.25, "density_g_per_cm3": 6.72, "volume_Å3_per_atom": 24.55, "magnetic_order": "none", "formation_energy_with_spin_orbit_eV_per_atom": -0.259, "band_gap_with_spin_orbit_eV": 0.0, "states_at_fermi_level_with_spin_orbit_per_eV_per_atom": 0.53, "dimensions_of_bonding": 3, "is_polar": false, "nearest_neighbours_Å": {"Sn–Sn": 2.91, "Sc–In": 3.07}, "neighbours": {"Sc": "2 In at 3.07 Å and 8 Sn at 3.18 Å", "In": "2 Sc at 3.07 Å and 8 Sn at 3.26 Å", "Sn": "2 Sn at 2.91 and 3.24 Å, 4 Sc at 3.18 Å and 4 In at 3.26 Å"}, "shortest_distances_of_other_pairs_Å": {"Sc–Sc": 4.0, "In–In": 4.0}, "lowest_mixture_of_other_formulas": [{"formula": "ScSn2", "space_group": "I4_1/amd", "share_of_atoms": 0.5, "formation_energy_eV_per_atom": -0.473, "structure_is_from": "the Materials Project"}, {"formula": "ScIn3", "space_group": "Pm-3m", "share_of_atoms": 0.333, "formation_energy_eV_per_atom": -0.396, "structure_is_from": "the Materials Project"}, {"formula": "Sn", "share_of_atoms": 0.167}], "energy_above_that_mixture_meV_per_atom": 110}, "structure": {"cell": {"a": 3.996, "c": 6.15}, "sites": [["Sc", "1a", 0, 0, 0], ["In", "1b", 0, 0, 0.5], ["Sn", "2h", 0.5, 0.5, 0.2364]], "relaxed_in": "r²SCAN", "before_relaxation": {"source": "a calculated one from the Alexandria database", "space_group": "P4/mmm", "cell": {"a": 4.015, "c": 6.174}, "sites": [["Sc", "1a", 0, 0, 0], ["In", "1b", 0, 0, 0.5], ["Sn", "2h", 0.5, 0.5, 0.2379]]}}, "notes_on_the_results": {"notes": ["No lower state came from starting with parallel or opposed spins."]}, "run_times": {"relaxation_and_ground_state": ["The learned potential PET-MAD, first guess at the structure, which DFT may not use (4 atoms): 11 s on 4 vCPUs (Intel Xeon).", "r²SCAN single point, 12 runs: from 7 s (4 atoms, 392 k-points, light settings) to 22 s (8 atoms, 250 k-points, spin-polarised, light settings) on 4 vCPUs (Intel Xeon), summing to 2.5 min.", "r²SCAN relaxation (4 atoms, 384 k-points, 5 steps): 13 s on 4 vCPUs (Intel Xeon).", "r²SCAN relaxation (4 atoms, 2,268 k-points, 5 steps): 16 s on 16 vCPUs (Intel Xeon).", "r²SCAN single point with band energies (4 atoms, 490 k-points, bands at 209 k-points): 12 s on 4 vCPUs (Intel Xeon).", "r²SCAN single point with density of states (4 atoms, 1,728 k-points): 24 s on 4 vCPUs (Intel Xeon).", "r²SCAN+SOC single point with density of states (4 atoms, 1,728 k-points): 17 s on 16 vCPUs (Intel Xeon).", "Together these used 23 vCPU-minutes."]}}